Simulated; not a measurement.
{"property": "formation energy and charge levels of a defect in a 2D semiconductor or insulator", "host": "monolayer GeSe (puckered)", "formula": "GeSe", "defect": "a vacancy on a site of Se", "symbol": "v_Se", "series": ["Atoms on a site of Se, in monolayer GeSe, with what is put in changing", "Monolayers with a vacancy on the site of an anion, with the host changing"], "method": "Plane-wave PAW DFT in our DFT code, on a free-standing monolayer that repeats only in its plane, with no symmetry and no vibrations. r²SCAN+rVV10 made 99 rough relaxations in a cell of 48 sites at one k-point, from different sites, remade bonds, random moves and net spins, and from the lowest neutral shapes among 120 relaxations in the learned potential PET-MAD and in another. r²SCAN+rVV10 relaxed the lowest few at each charge in the main cell of 100 sites at Γ, and HSE06, which has no dispersion here, relaxed the lowest few of those, and each charge's shape at the next. r²SCAN+rVV10 also tried HSE06's lowest. rev-vdW-DF2 relaxed only r²SCAN+rVV10's lowest, or failing that HSE06's. Each of these three functionals has its own lattice, which is held. Forces were brought under 0.025 eV/Å. The charges from −2 to +2 were tried. The screened hybrid is a single point on HSE06's structure. It is r²SCAN with a share of exact exchange that follows the sheet's calculated screening, from 8% at short range to 100% at long range. Spin–orbit coupling is only in the values that name it, which are single points with any moment along the normal. Each listed charge's lowest state in the main cell was tested by our DFT code's search for lower electronic states. A charged cell is corrected to a lone defect by our own form of the dielectric-slab correction (after Komsa and others, Phys. Rev. X 4, 031044), with r²SCAN+rVV10's static polarisabilities and the far atoms' potentials. VASP 6.6.1 repeated r²SCAN+rVV10's structures as single points.", "lab_check_and_known_error": "This kind missed its lab check for levels, sites and ionisation energies, and passed it for the type of doping. The levels were measured by tunnelling in Mo and W dichalcogenides on substrates, while these sheets are free, and are themselves uncertain by 0.1 to 0.35 eV. With spin–orbit shifts added, HSE06's one-electron levels missed 21 measured depths by 0.30 eV on average (14% of the gap, against a mark of 10%), mostly by being shallower, and ordered 87% of clearly different pairs rightly. Its charge transition levels missed 12 by 0.29 eV (15%), the screened hybrid's by 0.27 (14%), and both ordered only 55% rightly. HSE06 had the measured type of doping in 24 of 26 cases, and the site, shape or spin in 10 of 14, some of them measured on thicker crystals, and two hosts' ionisation energies missed by 3% on average. Before doubtful measurements were set aside those were 25 of 29, 10 of 15 and, for three hosts, 6%. No formation energy was checked against a measurement. In r²SCAN+rVV10, and mostly in Mo and W dichalcogenides, a cell about twice as large moved formation energies and levels by 0.02 eV on average (under 1% of the mean energy or gap), though a shallow carrier's can move by 0.2. In that functional VASP repeated 49 formation energies to 0.02 eV on average (0.7% of their mean size), and 99 levels to under 0.01 eV (0.3% of the gap). In 59 cases from across this kind, a search with three times the starts found an HSE06 state that was over 0.1 eV lower (4% of a typical gap) at 10 of 195 charges, by up to 0.85 eV, though at none in a Mo or W dichalcogenide.", "definitions": "A defect counts as named while its guests stay near their sites and no other atom leaves its own by most of a bond. Other defects of the same atoms, such as swaps, weren't searched in full. Charge transition levels are thermodynamic, between the lowest shapes and spins found at each charge, and include the weakly screened energy of charging a sheet in vacuum. Of the band gaps, only the screened hybrid's and G₀W₀'s have that energy too, so a level just beyond another method's edge (a negative depth) can be inside a free sheet's gap. The screened hybrid's depths can be a few tenths of an eV too large, as its gap is mostly wider than G₀W₀'s and lacks spin–orbit coupling. A substrate or a dielectric would narrow the gap, and make donors and acceptors shallower. A carrier spreads over the cell if its mean weight on the outer half of the atoms is over 60% of that on all. A charge that is only such a carrier isn't counted, and a method that doesn't hold a charge has no value for its levels. A defect that is positive at mid-gap acts as a donor, and one that is negative as an acceptor, while a neutral one may still be a deep trap. There two charges are given where a level lies within 0.1 eV, and a neutral defect's spread carrier counts as given up. The screening length is 2π times the in-plane polarisability. One-electron levels are Kohn–Sham eigenvalues above that method's valence band, aligned by the far atoms with no charge correction. They're among the ten bands on either side of the last filled one, less those that spread over the cell. Without spin or spin–orbit coupling each holds two electrons. HSE06's solid reservoirs have r²SCAN+rVV10's cells, which are scaled to its own minimum unless they hold layers, chains or molecules. In a limit that is rich in one of the host's elements, the monolayer sets the other's, and no further compound is considered. A method in which the monolayer is unstable against its elements has no such limits. Heights count from the bent sheet, and nearest atoms are in Å from the defect's middle, with z along the normal. Moments are Hirshfeld's. A small v is a vacancy.", "notes": ["v_Se(+2) fits the model of its charge poorly, so its correction is less sure.", "v_Se(+2) ended with another shape in rev-vdW-DF2 than it started with.", "v_Se(-2) fits the model of its charge poorly, so its correction is less sure.", "In HSE06 the charge +1 is stable over less than 0.15 eV, which is within the method's error."], "host_values": {"lattice_constants_Å": {"HSE06": [3.798, 4.605], "r²SCAN+rVV10": [3.765, 4.633], "rev-vdW-DF2": [3.96, 4.285]}, "bonds_in_HSE06_Å": {"Ge–Se": [2.52, 2.57]}, "band_gap_eV": {"HSE06": 1.91, "screened hybrid": 2.65, "r²SCAN+rVV10": 1.61, "rev-vdW-DF2": 1.19, "r²SCAN+rVV10 with spin–orbit coupling": 1.57, "G₀W₀ from r²SCAN, on HSE06's structure": 2.65}, "valence_band_from_the_vacuum_eV": {"HSE06": -5.12, "screened hybrid": -5.51, "r²SCAN+rVV10": -4.99, "rev-vdW-DF2": -4.71, "r²SCAN+rVV10 with spin–orbit coupling": -4.97}, "static_screening_length_in_r²SCAN+rVV10_Å": 46.0, "carriers_trapped_by_the_perfect_sheet": {"about": "In the same cells and methods, the sheet with no defect was searched for a pair of holes or of electrons that traps itself, from joined atoms and broken bonds, and in HSE06 for a single carrier, from a few distortions. A positive depth means that they are lower trapped than in the band, and a negative one that the state is metastable. No barrier to trapping was calculated, and none of this was checked against a measurement.", "states": [{"carriers": "an electron", "structure_in_HSE06": "No bond is made or broken. The largest moment is 0.23 μB, on Ge.", "transition": "(0/-1)", "below_the_conduction_band_eV": {"HSE06": -0.34, "screened hybrid": 0.04}}, {"carriers": "two electrons", "structure_in_HSE06": "Of the host's atoms, these have drawn together: Ge–Ge from 3.94 to 2.61 Å, Ge–Se from 3.45 to 2.61 Å and Ge–Se from 3.45 to 2.74 Å. Of the host's atoms, these have drawn apart: Ge–Se from 2.57 to 3.12 Å, Ge–Se from 2.57 to 3.16 Å and Ge–Se from 2.57 to 3.47 Å. The sheet bends by 0.3 Å across the cell.", "transition": "(0/-2)", "below_the_conduction_band_eV": {"HSE06": -0.17, "screened hybrid": 0.22, "r²SCAN+rVV10": -0.33}}]}, "formation_energy_eV_per_formula_unit": {"HSE06": -0.36, "r²SCAN+rVV10": -0.17, "rev-vdW-DF2": -0.29}}, "formation_energy_when_neutral_eV": {"from solid Se (P3_121)": {"HSE06": 1.98, "r²SCAN+rVV10": 1.94, "rev-vdW-DF2": 2.01, "r²SCAN+rVV10 in VASP": 1.92}, "Ge-rich": {"HSE06": 1.62, "r²SCAN+rVV10": 1.77, "rev-vdW-DF2": 1.72}, "Se-rich": {"HSE06": 1.98, "r²SCAN+rVV10": 1.94, "rev-vdW-DF2": 2.01}}, "charge_with_the_Fermi_level_at_mid_gap": {"HSE06": "0", "screened hybrid": "0", "r²SCAN+rVV10": "0", "rev-vdW-DF2": "0 or -1"}, "charges_stable_within_the_gap": {"HSE06": [1, 0, -1, -2], "screened hybrid": [1, 0, -1, -2]}, "charge_transition_levels": [{"transition": "(+2/+1)", "from_the_vacuum_eV": {"HSE06": -5.42, "screened hybrid": -5.57, "r²SCAN+rVV10": -5.5, "rev-vdW-DF2": -5.16, "r²SCAN+rVV10 with spin–orbit coupling": -5.5, "r²SCAN+rVV10 in VASP": -5.49}, "above_the_valence_band_eV": {"HSE06": -0.3, "screened hybrid": -0.05, "r²SCAN+rVV10": -0.51, "rev-vdW-DF2": -0.45, "r²SCAN+rVV10 with spin–orbit coupling": -0.53}, "below_the_conduction_band_eV": {"HSE06": 2.21, "screened hybrid": 2.71, "r²SCAN+rVV10": 2.12, "rev-vdW-DF2": 1.64, "r²SCAN+rVV10 with spin–orbit coupling": 2.1}}, {"transition": "(+1/0)", "from_the_vacuum_eV": {"HSE06": -4.97, "screened hybrid": -5.02, "r²SCAN+rVV10": -5.08, "rev-vdW-DF2": -4.76, "r²SCAN+rVV10 with spin–orbit coupling": -5.08, "r²SCAN+rVV10 in VASP": -5.09}, "above_the_valence_band_eV": {"HSE06": 0.15, "screened hybrid": 0.5, "r²SCAN+rVV10": -0.09, "rev-vdW-DF2": -0.05, "r²SCAN+rVV10 with spin–orbit coupling": -0.11}, "below_the_conduction_band_eV": {"HSE06": 1.76, "screened hybrid": 2.16, "r²SCAN+rVV10": 1.7, "rev-vdW-DF2": 1.24, "r²SCAN+rVV10 with spin–orbit coupling": 1.68}}, {"transition": "(0/-1)", "from_the_vacuum_eV": {"HSE06": -3.81, "screened hybrid": -3.98, "r²SCAN+rVV10": -3.9, "rev-vdW-DF2": -4.06, "r²SCAN+rVV10 with spin–orbit coupling": -3.9, "r²SCAN+rVV10 in VASP": -3.91}, "above_the_valence_band_eV": {"HSE06": 1.31, "screened hybrid": 1.54, "r²SCAN+rVV10": 1.09, "rev-vdW-DF2": 0.65, "r²SCAN+rVV10 with spin–orbit coupling": 1.07}, "below_the_conduction_band_eV": {"HSE06": 0.6, "screened hybrid": 1.12, "r²SCAN+rVV10": 0.52, "rev-vdW-DF2": 0.54, "r²SCAN+rVV10 with spin–orbit coupling": 0.5}}, {"transition": "(-1/-2)", "from_the_vacuum_eV": {"HSE06": -3.59, "screened hybrid": -3.63, "r²SCAN+rVV10": -3.56, "rev-vdW-DF2": -3.58, "r²SCAN+rVV10 with spin–orbit coupling": -3.56, "r²SCAN+rVV10 in VASP": -3.56}, "above_the_valence_band_eV": {"HSE06": 1.52, "screened hybrid": 1.88, "r²SCAN+rVV10": 1.43, "rev-vdW-DF2": 1.13, "r²SCAN+rVV10 with spin–orbit coupling": 1.41}, "below_the_conduction_band_eV": {"HSE06": 0.38, "screened hybrid": 0.77, "r²SCAN+rVV10": 0.18, "rev-vdW-DF2": 0.05, "r²SCAN+rVV10 with spin–orbit coupling": 0.16}}], "agreement_of_the_methods": "HSE06, r²SCAN+rVV10 and rev-vdW-DF2 agree on the sign of the formation energy from the elements, and span 0.07 eV, or 3% of the largest. HSE06, screened hybrid, r²SCAN+rVV10 and rev-vdW-DF2 agree on its charge at mid-gap, though a level lies close to there. From the vacuum, the 4 functionals' (+2/+1) levels span 0.41 eV, or 21% of HSE06's gap. From the vacuum, the 4 functionals' (+1/0) levels span 0.32 eV, or 17% of HSE06's gap. From the vacuum, the 4 functionals' (0/-1) levels span 0.25 eV, or 13% of HSE06's gap. From the vacuum, the 4 functionals' (-1/-2) levels span 0.07 eV, or 4% of HSE06's gap.", "states": [{"charge": 2, "method": "HSE06", "net_spin_μB": 0, "structure": "One Ge lies 1.27 Å inwards and 0.59 Å sideways from a site of Ge, with 2 Se at 2.45 and 2.48 Å and 2 Ge at 2.58 and 2.72 Å. A site of Se is empty, and around it Ge–Ge is 3.82 Å, against 3.80 Å in the perfect sheet. Those two sites are 2.53 Å apart. Of the host's atoms, these have drawn together: Ge–Se from 3.45 to 2.72 Å. The sheet bends by 0.3 Å across the cell.", "Bader_charges_e": ["Ge +0.56"], "one_electron_levels_in_the_gap_eV": {"HSE06": ["1.22: empty, 62% on Ge, 38% on Se", "1.84: empty, 65% on Ge, 35% on Se"], "r²SCAN+rVV10 with spin–orbit coupling": ["0.73 (×2): empty", "1.46 (×2): empty"]}, "charge_correction_eV": 2.22, "nearest_atoms": ["Ge -0.34 -0.38 -0.12", "Ge -1.41 1.93 0.82", "Se 1.80 -1.44 -0.69", "Se -1.69 -1.79 -1.65", "Ge -1.55 -2.47 0.78", "Ge 2.28 2.81 1.35", "Se -3.47 0.48 0.93", "Se -1.67 2.81 -1.47", "Se 2.01 2.83 -1.14", "Ge 1.99 -2.51 1.63", "Ge -3.69 -0.05 -1.55", "Ge 3.86 0.25 -0.95", "Se 3.95 0.89 1.47"]}, {"charge": 1, "method": "HSE06", "net_spin_μB": 1, "structure": "One Ge lies 0.69 Å inwards and 0.85 Å sideways from a site of Ge, with 2 Se at 2.49 and 2.53 Å and 1 Ge at 2.73 Å. A site of Se is empty, and around it Ge–Ge is 4.46 Å, against 3.94 Å in the perfect sheet. Those two sites are 2.57 Å apart. The sheet bends by 0.3 Å across the cell.", "largest_moments_μB": ["Ge 0.43", "Ge 0.32"], "Bader_charges_e": ["Ge +0.54"], "one_electron_levels_in_the_gap_eV": {"HSE06": ["1.02: down, empty, 80% on Ge, 20% on Se"], "r²SCAN+rVV10 with spin–orbit coupling": ["0.65: empty"]}, "charge_correction_eV": 0.56, "nearest_atoms": ["Ge 0.65 0.56 0.38", "Se 2.90 -0.54 0.76", "Se 1.23 1.89 -1.64", "Ge -0.42 -1.18 -1.43", "Ge -2.75 1.64 1.12", "Se -0.56 4.03 0.96", "Ge -2.46 -3.45 1.41", "Se 3.11 4.02 0.97", "Ge 1.23 -3.44 1.05", "Se -2.42 -2.60 -1.00", "Ge 4.85 1.21 1.00", "Ge 3.15 -1.28 -1.64", "Se -2.51 1.77 -1.34", "Se -4.46 -0.24 1.19", "Ge -0.67 3.60 -1.53"], "next_states_found": [{"higher_by_eV": {"HSE06": 0.05}, "net_spin_μB": 1, "structure": "One Ge lies 1.44 Å inwards and 0.53 Å sideways from a site of Ge, with 2 Se at 2.49 Å and 2 Ge at 2.73 and 2.81 Å. A site of Se is empty, and around it Ge–Ge is 3.72 Å, against 3.80 Å in the perfect sheet. Those two sites are 2.53 Å apart. Of the host's atoms, these have drawn together: Ge–Se from 3.45 to 2.73 Å. The sheet bends by 0.3 Å across the cell."}]}, {"charge": 0, "method": "HSE06", "net_spin_μB": 0, "structure": "One Ge lies 1.00 Å inwards and 1.15 Å sideways from a site of Se, with 2 Se at 2.49 and 2.58 Å and 2 Ge at 2.61 and 2.74 Å. A site of Ge is empty, and around it Se–Se is 3.76 Å, against 3.79 Å in the perfect sheet. Those two sites are 2.57 Å apart. The sheet bends by 0.5 Å across the cell.", "Bader_charges_e": ["Ge +0.31"], "one_electron_levels_in_the_gap_eV": {"HSE06": ["0.03: filled, 61% on Ge, 39% on Se", "1.78: empty, 69% on Ge, 31% on Se", "1.86: empty, 65% on Ge, 35% on Se"], "r²SCAN+rVV10 with spin–orbit coupling": ["0.04 (×2): filled", "1.41 (×2): empty", "1.53 (×2): empty"]}, "nearest_atoms": ["Ge -0.03 -0.10 -0.23", "Se 2.29 -0.78 0.67", "Ge -2.20 1.06 0.99", "Se 0.82 1.63 -1.81", "Ge -0.70 -1.69 -2.19", "Ge -2.67 -3.64 1.10", "Se 2.79 3.68 0.94", "Se -2.74 1.57 -1.39", "Ge 0.90 -3.68 0.76", "Se -0.92 3.75 0.80", "Ge 4.42 0.89 0.93", "Ge 2.78 -1.54 -1.70", "Se -4.43 -0.73 0.97", "Se -2.68 -3.07 -1.35", "Se 1.05 -3.45 -1.76"], "next_states_found": [{"higher_by_eV": {"HSE06": 0.12}, "net_spin_μB": 0, "structure": "One Ge lies 0.80 Å inwards and 0.51 Å sideways from a site of Se, with 2 Se at 2.50 and 2.62 Å and 2 Ge at 2.52 and 2.63 Å. A site of Ge is empty, and around it Se–Se is 3.78 Å, against 3.80 Å in the perfect sheet. Those two sites are 2.53 Å apart. The sheet bends by 0.4 Å across the cell."}, {"higher_by_eV": {"HSE06": 0.2}, "net_spin_μB": 0, "structure": "One Ge lies 1.00 Å inwards and 1.37 Å sideways from a site of Ge, with 2 Se at 2.37 and 2.53 Å and 2 Ge at 2.52 and 2.62 Å. One Ge lies 0.81 Å inwards and 1.28 Å sideways from a site of Se, with 2 Se at 2.47 and 2.54 Å and 2 Ge at 2.52 and 2.82 Å. A site of Ge is empty, and around it Se–Se is 3.73 Å, against 3.79 Å in the perfect sheet. Of the host's atoms, these have drawn apart: Ge–Se from 2.52 to 4.06 Å. The sheet bends by 0.4 Å across the cell."}]}, {"charge": -1, "method": "HSE06", "net_spin_μB": 1, "structure": "One Ge lies 0.41 Å inwards and 0.52 Å sideways from a site of Se, with 1 Se at 2.56 Å and 3 Ge at 2.58, 2.60 and 2.88 Å. A site of Ge is empty, and around it Se–Se is 3.72 Å, against 3.80 Å in the perfect sheet. Those two sites are 2.53 Å apart. The sheet bends by 0.2 Å across the cell.", "largest_moments_μB": ["Ge 0.31", "Ge 0.13", "Ge 0.08", "Se 0.08", "Ge 0.06"], "Bader_charges_e": ["Ge +0.07"], "one_electron_levels_in_the_gap_eV": {"HSE06": ["0.44: up, filled, 59% on Ge, 41% on Se", "0.09: down, filled, 70% on Ge, 30% on Se", "1.10: down, empty, 69% on Ge, 30% on Se"], "r²SCAN+rVV10 with spin–orbit coupling": ["0.03: filled", "0.10: filled", "0.41: filled", "0.82: empty"]}, "charge_correction_eV": 0.59, "nearest_atoms": ["Ge 0.16 0.08 0.78", "Ge -1.84 1.74 0.93", "Se 1.47 -1.36 -0.89", "Ge 1.74 1.96 1.57", "Se -2.13 -2.13 -1.40", "Ge 1.65 -2.29 1.45", "Ge -1.98 -2.22 1.05", "Se -2.00 2.70 -1.35", "Se 1.75 2.68 -0.88", "Se 3.79 0.50 1.37", "Se -3.93 0.31 0.93", "Ge 3.62 0.02 -1.09", "Ge -3.95 -0.40 -1.51"], "next_states_found": [{"higher_by_eV": {"HSE06": 0.2}, "net_spin_μB": 1, "structure": "One Ge lies 0.67 Å inwards and 0.78 Å sideways from a site of Se, with 2 Se at 2.62 and 2.81 Å and 3 Ge at 2.66 (×2) and 2.79 Å. A site of Ge is empty, and around it Se–Se is 3.54 Å, against 3.80 Å in the perfect sheet. Around a taken site of Se, Ge–Ge has closed from 3.80 to 3.32 Å. Those two sites are 2.53 Å apart. Of the host's atoms, these have drawn apart: Ge–Se from 2.57 to 3.05 Å. The sheet bends by 0.2 Å across the cell."}]}, {"charge": -2, "method": "HSE06", "net_spin_μB": 0, "structure": "One Ge lies 0.51 Å inwards and 0.56 Å sideways from a site of Se, with 1 Se at 2.58 Å and 4 Ge at 2.58, 2.60, 2.67 and 2.81 Å. A site of Ge is empty, and around it Se–Se is 3.74 Å, against 3.80 Å in the perfect sheet. Those two sites are 2.53 Å apart. Of the host's atoms, these have drawn together: Ge–Se from 3.45 to 2.73 Å. Of the host's atoms, these have drawn apart: Ge–Se from 2.57 to 3.09 Å and Ge–Se from 2.57 to 3.43 Å. The sheet bends by 0.2 Å across the cell.", "Bader_charges_e": ["Ge -0.08"], "one_electron_levels_in_the_gap_eV": {"HSE06": ["0.07: filled, 63% on Ge, 37% on Se", "0.37: filled, 60% on Ge, 40% on Se"], "r²SCAN+rVV10 with spin–orbit coupling": ["0.12 (×2): filled", "0.38 (×2): filled"]}, "charge_correction_eV": 2.27, "nearest_atoms": ["Ge 0.12 0.03 0.69", "Ge -1.79 1.78 0.91", "Se 1.54 -1.33 -0.98", "Ge 1.70 1.91 1.50", "Ge -1.61 -1.92 1.31", "Ge 1.76 -2.13 1.40", "Se -2.10 -2.14 -1.14", "Se 1.79 2.73 -0.92", "Se -1.99 2.79 -1.36", "Se 3.82 0.54 1.28", "Ge 3.67 0.05 -1.18", "Se -3.93 0.38 0.89", "Ge -3.94 -0.44 -1.48"]}], "lowest_neutral_shapes_of_the_search": [{"method": "r²SCAN+rVV10, roughly, in the small cell", "above_the_lowest_eV": 0.0, "net_spin_μB": 0, "structure": "One Ge lies 0.90 Å inwards and 1.11 Å sideways from a site of Se, with 2 Se at 2.51 and 2.60 Å and 2 Ge at 2.59 and 2.75 Å. A site of Ge is empty, and around it Se–Se is 3.73 Å, against 3.78 Å in the perfect sheet. Those two sites are 2.56 Å apart. The sheet bends by 0.2 Å across the cell."}, {"method": "r²SCAN+rVV10, roughly, in the small cell", "above_the_lowest_eV": 0.21, "net_spin_μB": 0, "structure": "One Ge lies 0.76 Å inwards and 1.26 Å sideways from a site of Se, with 2 Se at 2.36 and 2.53 Å and 2 Ge at 2.52 and 2.63 Å. From it, that site's other neighbours are 1 Ge at 3.52 Å. One Ge lies 0.82 Å inwards and 1.26 Å sideways from a site of Se, with 2 Se at 2.49 and 2.56 Å and 2 Ge at 2.52 and 2.84 Å. One Se lies 1.14 Å outwards and 0.25 Å sideways from a site of Se, with 2 Ge at 2.36 and 2.48 Å. A site of Ge is empty. A site of Ge is empty, and around it Se–Se is 3.73 Å, against 3.78 Å in the perfect sheet. The sheet bends by 0.3 Å across the cell."}, {"method": "r²SCAN+rVV10, roughly, in the small cell", "above_the_lowest_eV": 0.22, "net_spin_μB": 0, "structure": "A site of Se is empty, and around it Ge–Ge is 2.92, 3.14 and 3.17 Å, against 3.77 and 3.95 Å in the perfect sheet."}, {"method": "r²SCAN+rVV10, roughly, in the small cell", "above_the_lowest_eV": 0.24, "net_spin_μB": 0, "structure": "One Ge lies 0.78 Å inwards and 1.06 Å sideways from a site of Se, with 2 Se at 2.52 and 2.55 Å and 3 Ge at 2.68, 2.75 and 2.80 Å. From it, that site's other neighbours are 1 Ge at 4.13 Å. A site of Ge is empty, and around it Se–Se is 3.57 Å, against 3.77 Å in the perfect sheet. Those two sites are 2.53 Å apart. The sheet bends by 0.2 Å across the cell."}], "run_times": ["r²SCAN+rVV10 single point in our DFT code (48 atoms): 20 s on 4 vCPUs (AMD EPYC).", "r²SCAN+rVV10 rough relaxations of the search, up to eight in turn, in our DFT code, 19 runs (47 atoms): 89 to 3,161 s each on 4 vCPUs (AMD EPYC, Intel Xeon).", "relaxations with a learned potential, and not DFT (47 atoms): 3 s on one shared H100.", "relaxations with the learned potential PET-MAD, and not DFT (47 atoms): 79 s on 16 vCPUs (AMD EPYC).", "r²SCAN+rVV10 single point in our DFT code, 7 runs (99 to 100 atoms): 35 to 92 s each on 16 vCPUs (AMD EPYC, Intel Xeon).", "r²SCAN+rVV10 relaxation in our DFT code, 16 runs (99 atoms): 83 to 427 s each on 16 vCPUs (AMD EPYC, Intel Xeon).", "HSE06 single point in our DFT code (100 atoms): 10 s on one H200.", "HSE06 relaxation in our DFT code, 18 runs (99 atoms): 11 to 31 s each on one H200.", "HSE06 search for a lower electronic state in our DFT code, 5 runs (99 atoms): 28 to 34 s each on one H200.", "r²SCAN+rVV10 search for a lower electronic state in our DFT code, 6 runs (99 atoms): 140 to 304 s each on 16 vCPUs (AMD EPYC, Intel Xeon).", "screened hybrid single point in our DFT code (100 atoms): 30 s on one H200.", "screened hybrid single point with a search for a lower electronic state in our DFT code, 5 runs (99 atoms): 40 to 94 s each on one H200.", "rev-vdW-DF2 single point in our DFT code (100 atoms): 35 s on 16 vCPUs (AMD EPYC).", "rev-vdW-DF2 relaxation with a search for a lower electronic state in our DFT code, 5 runs (99 atoms): 80 to 369 s each on 16 vCPUs (AMD EPYC, Intel Xeon).", "r²SCAN+rVV10 spin–orbit single point in our DFT code (100 atoms): 13 s on one H200.", "r²SCAN+rVV10 spin–orbit single point with a search for a lower electronic state in our DFT code, 5 runs (99 atoms): 11 to 28 s each on one H200.", "HSE06 search for a lower electronic state in our DFT code (99 atoms): 622 s on 32 vCPUs (Intel Xeon)."]}